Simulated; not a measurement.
{"material": "amorphous SiO₂/largely crystalline HfO₂ with an oxide layer of 75% Li and 25% Al", "family": "dipole layers between amorphous silica and largely crystalline hafnia", "design": {"dopant": "Al", "codopant": "Li", "share": 75}, "added_cations_1e14_per_cm2": {"Al": 1.81, "Li": 5.44}, "method": "Learned potentials made this structure. NEP89 quenched the two films, and PET-MAD relaxed them, and then, with every mass set to 25 u, melted the middle of the stack at 5000 K, held it at 3200 K for 4.5 ps, cooled it to 1400 K in 9 ps and then to 100 K, and relaxed it. r²SCAN at 500 eV (PAW, Γ point, dipole correction) then relaxed it for up to 12 steps, towards 0.12 eV/Å. Atoms tagged 0 stayed where the potentials put them, and those tagged 2 moved as one body. The undoped stacks' and crystalline oxides' values were calculated beforehand in the DFT code, with the same PAW files. A threshold shift is the vacuum step of a blank, which is the same stack with a layer of HfO₂, less this stack's.", "check_against_measurements": "This method missed its check: for six elements, differences between mean shifts were 0.32 V off, where 0.25 was allowed and predicting no change gives 0.44. That supports a large change's direction, and not its size. The other quantities are unchecked. Measured with Al alone, in other stacks: +40 mV for each 10¹⁴/cm² (Suarez-Segovia et al., IEEE Electron Device Letters), and +0.12 V for 0.56 nm of its oxide (Zheng et al., IEEE Transactions on Electron Devices, 2022). No measured shift was compared for Li.", "limits": "There is no silicon channel, gate metal or fixed charge, and the layer was put at the interface by hand. The potentials have no explicit long-range electrostatics. PET-MAD's energies favour large dipoles more than r²SCAN's do, so it probably exaggerates differences between layers. The slab's free faces can set its gap. The melt's height is fixed by an assumed volume for each oxide, which the added thickness mostly repeats.", "note": "This is one small glass. Its step scatters from glass to glass by 0.6 to 1.2 V, depending on the layer, so only the mean of many is a prediction. A state's shares are as the DFT code divides it among the atoms, and another division would give other shares.", "zero_of_the_shifts": "The blank only adds HfO₂ to HfO₂, which should shift nothing, yet its vacuum step lies 0.26 ± 0.05 V from that of the stack with no layer, for an unknown cause. So the zero of these shifts is unsure by about that much, and those from the blank were mostly more negative than the measured ones.", "threshold_shift_of_all_cells_V": {"mean": -0.633, "standard_error": 0.081, "cells": 126, "mean_from_the_stack_with_no_layer": -0.372}, "r2SCAN": {"vacuum_step_hafnia_less_silica_eV": -1.588, "slab_gap_eV": 3.742, "highest_filled_state_shares": {"O": 0.93, "Si": 0.04, "Hf": 0.0, "Li": 0.03, "Al": 0.0}, "lowest_empty_state_shares": {"O": 0.39, "Si": 0.0, "Hf": 0.6, "Li": 0.0, "Al": 0.0}, "threshold_shift_V": 0.533, "largest_force_left_eV_per_angstrom": 0.075, "dopants": {"Al": {"effective_coordination_number": 4.78, "oxygen_bond_angstrom": 1.821, "share_of_its_oxygens_on_Si": 0.4, "share_of_its_oxygens_on_Hf": 0.6}, "Li": {"effective_coordination_number": 3.01, "oxygen_bond_angstrom": 1.962, "share_of_its_oxygens_on_Si": 0.65, "share_of_its_oxygens_on_Hf": 0.53}}, "Si_O_Si_bridges": 41, "oxygens_on_one_Si": 14, "O_O_bonds": 0}, "structure_from_the_learned_potentials": {"cell_angstrom": [10.5, 10.5, 28.0], "elements": "O Si O O O Si Si Si Si O O Si O O Si O O Si O O O Si O O O O O Si Si Si O O O O O Si O Si O Si O O O Si Si O O O Si Si O O Si O Si O O O O O O Si O O Si O O O O O O Si Hf O O Hf O Hf O Hf O O Hf O Hf O O O O O Hf Hf Hf O O Hf O O O Hf O Hf O Hf O O O O Hf Hf Hf Hf O Hf O O O Hf O O O O O Hf O Hf O O O O Hf O O O O Hf O O O O O Hf O O O O Li Li Al O O O Li O Li Al Li Li", "tags": "00010110100001111010110111100011010001011100000110011110100001100101011122221121112222111111222122112222111122111222211221212211111221112122221111111111111111", "positions_angstrom": [[9.705, 2.914, 5.45], [5.353, 4.503, 6.861], [2.316, 9.972, 5.975], [5.576, 3.696, 10.636], [0.91, 6.389, 7.791], [8.493, 6.198, 12.202], [7.698, 9.003, 15.729], [0.956, 6.766, 6.192], [5.256, 7.217, 15.492], [6.154, 0.969, 8.056], [7.594, 1.298, 5.888], [10.492, 2.656, 8.6], [0.578, 3.699, 7.505], [6.82, 8.769, 9.845], [3.83, 3.413, 10.076], [8.658, 7.05, 10.763], [1.484, 9.96, 10.706], [9.18, 1.547, 6.227], [5.307, 0.172, 10.497], [6.654, 5.392, 6.482], [0.637, 3.384, 12.361], [1.204, 10.129, 12.359], [1.204, 1.643, 8.978], [10.08, 10.319, 12.504], [9.742, 6.859, 12.99], [4.604, 9.89, 17.466], [8.787, 4.638, 11.888], [7.882, 5.614, 7.487], [3.874, 9.891, 6.512], [2.011, 6.292, 8.976], [4.32, 1.741, 16.595], [6.97, 6.348, 12.742], [5.508, 2.968, 6.344], [4.334, 5.929, 11.766], [10.183, 0.298, 5.877], [0.75, 9.684, 6.44], [4.953, 0.424, 5.809], [7.487, 7.334, 9.684], [9.308, 1.839, 7.825], [5.364, 5.875, 12.962], [9.641, 0.219, 9.997], [2.76, 4.626, 9.525], [0.666, 5.363, 5.368], [6.073, 1.426, 6.491], [3.725, 6.947, 6.674], [9.153, 5.271, 6.642], [5.13, 4.514, 8.482], [1.603, 6.806, 10.391], [9.777, 3.393, 11.532], [10.303, 4.247, 6.184], [4.221, 5.457, 6.216], [10.026, 3.441, 9.916], [0.697, 0.116, 9.428], [7.572, 10.297, 11.796], [6.29, 4.681, 9.589], [3.804, 10.355, 8.076], [8.852, 2.062, 11.775], [2.442, 7.147, 5.738], [4.506, 8.368, 6.437], [0.769, 9.697, 8.074], [0.193, 8.203, 5.974], [6.261, 9.554, 11.19], [5.314, 8.675, 12.072], [7.91, 7.113, 8.138], [4.909, 0.551, 9.025], [1.426, 8.713, 13.168], [7.689, 4.542, 8.708], [4.093, 2.036, 9.25], [3.37, 6.848, 8.27], [3.302, 3.101, 11.568], [6.303, 6.252, 10.018], [9.006, 0.479, 11.496], [0.982, 6.595, 22.193], [0.974, 2.593, 20.625], [0.982, 5.118, 20.809], [4.48, 1.341, 22.206], [9.271, 1.436, 18.122], [2.67, 9.855, 16.742], [2.732, 5.444, 22.625], [0.865, 2.372, 18.419], [7.39, 0.028, 16.264], [6.28, 6.072, 15.856], [6.229, 4.004, 21.099], [6.232, 0.192, 22.632], [0.978, 1.338, 22.205], [7.978, 10.371, 20.811], [6.739, 3.282, 16.699], [2.757, 3.289, 18.903], [2.666, 8.798, 18.798], [1.498, 6.172, 17.88], [0.028, 7.855, 14.578], [4.669, 2.682, 18.347], [7.98, 6.594, 22.196], [4.477, 7.842, 20.618], [0.98, 10.373, 20.804], [10.251, 5.244, 17.354], [2.729, 2.634, 22.58], [7.975, 2.594, 20.62], [4.107, 7.504, 16.599], [7.891, 3.001, 18.334], [6.232, 7.884, 22.573], [7.979, 1.342, 22.204], [4.481, 10.369, 20.816], [2.73, 4.002, 21.104], [8.051, 5.216, 17.716], [6.164, 8.644, 15.257], [5.491, 1.698, 14.228], [5.482, 4.4, 13.63], [6.23, 9.256, 21.101], [9.729, 9.258, 21.09], [5.313, 0.303, 15.586], [4.652, 3.321, 15.109], [8.87, 8.888, 14.688], [4.481, 6.589, 22.2], [2.724, 7.887, 22.57], [9.722, 2.638, 22.582], [7.976, 7.844, 20.611], [0.792, 7.928, 18.434], [6.14, 3.945, 19.04], [9.731, 5.449, 22.623], [4.479, 5.118, 20.81], [9.782, 3.791, 18.988], [9.73, 7.889, 22.56], [4.662, 8.132, 18.456], [4.477, 2.59, 20.62], [2.729, 9.255, 21.096], [4.617, 6.916, 14.053], [2.921, 3.21, 14.316], [9.769, 6.643, 18.827], [6.476, 8.981, 19.027], [7.827, 7.088, 18.68], [9.731, 0.194, 22.621], [6.23, 5.442, 22.624], [9.64, 9.27, 19.002], [3.632, 9.94, 14.989], [7.973, 10.41, 18.3], [2.725, 0.192, 22.624], [4.459, 4.315, 17.03], [7.98, 5.121, 20.808], [0.982, 7.843, 20.607], [6.227, 2.635, 22.574], [9.728, 4.006, 21.104], [0.846, 3.631, 16.935], [1.046, 8.645, 16.443], [1.706, 0.814, 17.574], [10.208, 6.293, 15.681], [4.645, 7.351, 10.744], [2.62, 4.712, 17.439], [2.172, 2.627, 12.835], [5.897, 6.486, 18.434], [8.107, 8.31, 17.124], [1.997, 0.883, 12.896], [2.608, 5.371, 11.405], [6.586, 1.355, 18.609], [3.869, 8.677, 13.329], [6.213, 5.001, 17.262], [5.533, 2.856, 12.41], [0.352, 7.548, 11.449]]}, "structure_after_r2SCAN": {"cell_angstrom": [10.5, 10.5, 28.0], "elements": "O Si O O O Si Si Si Si O O Si O O Si O O Si O O O Si O O O O O Si Si Si O O O O O Si O Si O Si O O O Si Si O O O Si Si O O Si O Si O O O O O O Si O O Si O O O O O O Si Hf O O Hf O Hf O Hf O O Hf O Hf O O O O O Hf Hf Hf O O Hf O O O Hf O Hf O Hf O O O O Hf Hf Hf Hf O Hf O O O Hf O O O O O Hf O Hf O O O O Hf O O O O Hf O O O O O Hf O O O O Li Li Al O O O Li O Li Al Li Li", "tags": "00010110100001111010110111100011010001011100000110011110100001100101011122221121112222111111222122112222111122111222211221212211111221112122221111111111111111", "positions_angstrom": [[9.705, 2.914, 5.45], [5.353, 4.503, 6.861], [2.316, 9.972, 5.975], [5.59, 3.698, 10.628], [0.91, 6.389, 7.791], [8.54, 6.205, 12.197], [7.808, 9.025, 15.69], [0.956, 6.766, 6.192], [5.367, 7.244, 15.451], [6.154, 0.969, 8.056], [7.594, 1.298, 5.888], [10.492, 2.656, 8.6], [0.578, 3.699, 7.505], [6.865, 8.778, 9.849], [3.842, 3.419, 10.07], [8.692, 7.034, 10.747], [1.53, 9.972, 10.684], [9.18, 1.547, 6.227], [5.331, 0.17, 10.488], [6.654, 5.392, 6.482], [0.692, 3.423, 12.356], [1.263, 10.139, 12.332], [1.204, 1.643, 8.978], [10.135, 10.286, 12.486], [9.785, 6.887, 12.977], [4.726, 9.917, 17.429], [8.834, 4.643, 11.9], [7.882, 5.614, 7.487], [3.874, 9.891, 6.512], [2.011, 6.292, 8.976], [4.437, 1.762, 16.574], [7.015, 6.364, 12.724], [5.508, 2.968, 6.344], [4.359, 5.954, 11.752], [10.183, 0.298, 5.877], [0.75, 9.684, 6.44], [4.953, 0.424, 5.809], [7.511, 7.334, 9.685], [9.308, 1.839, 7.825], [5.408, 5.902, 12.932], [9.663, 0.216, 9.997], [2.769, 4.626, 9.527], [0.666, 5.363, 5.368], [6.073, 1.426, 6.491], [3.725, 6.947, 6.674], [9.153, 5.271, 6.642], [5.13, 4.514, 8.482], [1.601, 6.802, 10.392], [9.823, 3.402, 11.541], [10.303, 4.247, 6.184], [4.221, 5.457, 6.216], [10.039, 3.445, 9.92], [0.712, 0.117, 9.421], [7.608, 10.314, 11.794], [6.293, 4.689, 9.584], [3.804, 10.355, 8.076], [8.935, 2.054, 11.809], [2.442, 7.147, 5.738], [4.506, 8.368, 6.437], [0.769, 9.697, 8.074], [0.193, 8.203, 5.974], [6.301, 9.569, 11.183], [5.358, 8.685, 12.066], [7.91, 7.113, 8.138], [4.909, 0.551, 9.025], [1.529, 8.727, 13.138], [7.689, 4.542, 8.708], [4.099, 2.035, 9.25], [3.37, 6.848, 8.27], [3.339, 3.106, 11.572], [6.316, 6.262, 10.009], [9.054, 0.475, 11.502], [1.107, 6.605, 22.153], [1.099, 2.602, 20.585], [1.107, 5.128, 20.769], [4.605, 1.351, 22.165], [9.395, 1.458, 18.068], [2.784, 9.878, 16.708], [2.857, 5.454, 22.585], [0.976, 2.398, 18.377], [7.501, 0.052, 16.218], [6.392, 6.098, 15.805], [6.355, 4.014, 21.059], [6.357, 0.202, 22.592], [1.104, 1.347, 22.165], [8.103, 10.381, 20.771], [6.844, 3.306, 16.655], [2.871, 3.316, 18.867], [2.788, 8.807, 18.759], [1.612, 6.195, 17.816], [0.136, 7.877, 14.541], [4.783, 2.718, 18.309], [8.106, 6.603, 22.156], [4.602, 7.851, 20.578], [1.105, 10.383, 20.764], [10.375, 5.265, 17.297], [2.854, 2.644, 22.54], [8.1, 2.604, 20.58], [4.229, 7.536, 16.567], [8.011, 3.025, 18.272], [6.358, 7.894, 22.533], [8.104, 1.352, 22.164], [4.606, 10.379, 20.776], [2.855, 4.012, 21.064], [8.172, 5.232, 17.666], [6.278, 8.661, 15.206], [5.566, 1.729, 14.19], [5.524, 4.428, 13.599], [6.355, 9.266, 21.061], [9.854, 9.268, 21.05], [5.429, 0.337, 15.552], [4.726, 3.34, 15.08], [8.992, 8.918, 14.66], [4.606, 6.598, 22.16], [2.849, 7.896, 22.53], [9.848, 2.648, 22.541], [8.101, 7.854, 20.57], [0.911, 7.948, 18.383], [6.266, 3.968, 19.001], [9.856, 5.459, 22.583], [4.604, 5.127, 20.77], [9.902, 3.817, 18.949], [9.856, 7.899, 22.52], [4.789, 8.162, 18.415], [4.602, 2.6, 20.58], [2.854, 9.265, 21.056], [4.682, 6.941, 14.036], [2.977, 3.237, 14.319], [9.891, 6.662, 18.772], [6.604, 9.004, 18.99], [7.954, 7.11, 18.64], [9.856, 0.204, 22.581], [6.356, 5.452, 22.584], [9.752, 9.278, 18.96], [3.747, 9.971, 14.963], [8.098, 10.434, 18.254], [2.851, 0.202, 22.584], [4.577, 4.345, 17.001], [8.105, 5.131, 20.768], [1.108, 7.853, 20.567], [6.352, 2.645, 22.534], [9.853, 4.016, 21.064], [0.962, 3.644, 16.89], [1.154, 8.673, 16.396], [1.824, 0.832, 17.559], [10.324, 6.316, 15.634], [4.677, 7.375, 10.733], [2.724, 4.727, 17.382], [2.214, 2.652, 12.843], [6.028, 6.512, 18.383], [8.22, 8.335, 17.082], [2.023, 0.91, 12.881], [2.63, 5.39, 11.39], [6.719, 1.376, 18.565], [3.903, 8.705, 13.316], [6.334, 5.035, 17.214], [5.486, 2.868, 12.38], [0.34, 7.571, 11.405]]}, "run_times": ["melt and quench of 2 cells with the learned potential PET-MAD, 64 runs (158 atoms): 1,994 to 8,509 s each on 4 vCPUs (AMD EPYC, Intel Xeon).", "r²SCAN relaxation, 126 runs (158 atoms): 89 to 1,089 s each on 16 vCPUs (AMD EPYC, Intel Xeon).", "HSE06 single point, 4 runs (158 atoms): 384 to 628 s each on 16 vCPUs (AMD EPYC, Intel Xeon)."]}